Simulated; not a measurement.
{"formula": "AgCoS2", "space_group": "R-3m", "property": "Seebeck coefficient against doping and temperature", "of": {"carriers": "electrons"}, "method": {"name": "Boltzmann equation at a constant relaxation time, on r²SCAN's bands with spin–orbit coupling", "program": "The DFT code and BoltzTraP2 26.3.1", "known_error": "In our tests on 18 doped crystals with gaps under 1 eV in r²SCAN, it missed 76 measured coefficients by 24 μV/K in the median, and nine in ten by under 100."}, "notes": ["BoltzTraP2 interpolated the bands from 385 k-points that symmetry leaves distinct, and misses further points near the edges by about 1 meV.", "The undoped values hang on the gap, and the coefficient above all on the assumption that electrons and holes have the same relaxation time. At 300 K they hold only for a perfect crystal, since a real one's defects can outnumber so few carriers. At 300 K the coefficient can be tens of μV/K off, since the sums count no state over 18 kT from the Fermi level.", "Each mass is that of one parabolic band with as many electrons and the same conductivity or Seebeck coefficient. Those are of the electrons alone, and count the undoped crystal's own among them.", "The values without an axis are for grains of all orientations side by side.", "While one sign of carrier conducts, the coefficient depends on how the relaxation time changes with energy, and not on its length. The second set of values has scattering in proportion to the density of states, which in doped crystals missed measurements by more, nearly always falling short, and sometimes had the wrong sign.", "Doping only moves the Fermi level in the static crystal's bands, which is crude at 10²¹ per cm³. Phonon drag and polarons are left out, and whether the crystal can be so doped or so heated isn't calculated.", "The remaining notes are on the crystal's structure and ground state.", "r²SCAN puts Cu's and Ag's filled d levels too high, so such a compound's gap is typically 0.6 to 1.1 eV too narrow, and can close."], "caution": "Some of these results are doubtful; see the notes after them.", "values": {"net_doping_per_cm3": [1e+18, 1e+19, 1e+20, 1e+21], "seebeck_coefficient_microvolt_per_K": {"300 K": [-550, -353, -169, -55], "600 K": [-526, -450, -260, -112], "900 K": [-322, -384, -321, -157]}, "seebeck_coefficient_with_scattering_by_density_of_states_microvolt_per_K": {"300 K": [-496, -300, -125, -13], "600 K": [-516, -387, -197, -44], "900 K": [-352, -361, -246, -81]}, "seebeck_coefficient_by_axis_microvolt_per_K": {"a": {"300 K": [-550, -353, -169, -56], "600 K": [-533, -451, -261, -115], "900 K": [-320, -385, -324, -161]}, "c": {"300 K": [-550, -353, -169, -54], "600 K": [-514, -447, -258, -106], "900 K": [-324, -382, -315, -149]}}, "conductivity_over_relaxation_time_1e18_per_ohm_m_s": {"300 K": [0.062, 0.62, 6.1, 53], "600 K": [0.089, 0.58, 5.7, 51], "900 K": [0.71, 0.96, 5.3, 48]}, "conductivity_over_relaxation_time_by_axis_1e18_per_ohm_m_s": {"a": {"300 K": [0.057, 0.57, 5.6, 49], "600 K": [0.082, 0.54, 5.3, 48], "900 K": [0.66, 0.9, 5.0, 46]}, "c": {"300 K": [0.072, 0.71, 7.0, 61], "600 K": [0.1, 0.67, 6.6, 57], "900 K": [0.8, 1.1, 6.0, 53]}}, "undoped_seebeck_coefficient_microvolt_per_K": {"300 K": -694, "600 K": -402, "900 K": -310}, "undoped_seebeck_coefficient_with_scattering_by_density_of_states_microvolt_per_K": {"300 K": -848, "600 K": -485, "900 K": -348}, "undoped_seebeck_coefficient_by_axis_microvolt_per_K": {"a": {"300 K": -779, "600 K": -418, "900 K": -308}, "c": {"300 K": -574, "600 K": -377, "900 K": -313}}, "undoped_conductivity_over_relaxation_time_1e18_per_ohm_m_s": {"300 K": 6.8e-05, "600 K": 0.056, "900 K": 0.69}, "undoped_conductivity_over_relaxation_time_by_axis_1e18_per_ohm_m_s": {"a": {"300 K": 6e-05, "600 K": 0.051, "900 K": 0.64}, "c": {"300 K": 8.4e-05, "600 K": 0.066, "900 K": 0.77}}, "undoped_carriers_of_each_sign_per_cm3": {"300 K": 890000000000000.0, "600 K": 7.8e+17, "900 K": 1e+19}, "fermi_level_above_the_conduction_band_bottom_eV": {"300 K": [-0.1, -0.04, 0.04, 0.21], "600 K": [-0.24, -0.14, -0.01, 0.19], "900 K": [-0.26, -0.22, -0.08, 0.16]}, "conductivity_mass_in_electron_masses": {"300 K": [0.46, 0.46, 0.46, 0.53], "600 K": [0.49, 0.49, 0.49, 0.55], "900 K": [0.53, 0.53, 0.53, 0.58]}, "seebeck_mass_in_electron_masses": {"300 K": [1.6, 1.6, 1.6, 1.9], "600 K": [1.7, 1.7, 1.7, 2.1], "900 K": [1.9, 1.9, 1.9, 2.2]}, "highest_power_factor_over_relaxation_time_1e10_W_per_m_K2_s": {"300 K": 18, "600 K": 64, "900 K": 120}, "doping_at_that_power_factor_per_cm3": {"300 K": 2e+20, "600 K": 1e+21, "900 K": 1e+21}, "seebeck_coefficient_at_that_power_factor_microvolt_per_K": {"300 K": -126, "600 K": -112, "900 K": -157}, "gap_of_these_bands_eV": 0.58}, "structure": {"cell": {"a": 3.349, "c": 21.201}, "sites": [["Ag", "3a", 0, 0, 0], ["Co", "3b", 0, 0, 0.5], ["S", "6c", 0, 0, 0.1125]], "relaxed_in": "r²SCAN", "starting_structure": "a calculated one from the Open Quantum Materials Database"}, "ground_state": {"method": "r²SCAN", "program": "dft", "energy_above_hull_meV_per_atom": 0, "magnetic_order": "none"}, "notes_on_the_results": {"notes": ["The undoped crystal's own electrons and holes change the coefficient by 10 μV/K or more up to 10¹⁸ per cm³ at 600 K and up to 10¹⁹ at 900 K, and the second set's often at heavier doping and lower temperature too. Those values hang on the gap, and on giving electrons and holes the same relaxation time. r²SCAN usually makes a gap too narrow. HSE06 gives these bands a gap of 1.23 eV.", "The bands have a gap of 0.58 eV, against a gap of 0.63 eV without spin–orbit coupling.", "Within 0.3 eV of their bottom, the conduction bands have minima at a point near k = (0, 0.31, 0.89) (6 valleys) and at a point near k = (0.23, 0.24, 0.02) (6 valleys, 0.27 eV higher). Here k is in the reciprocal axes of the conventional cell. Valleys with a barrier of under 15 meV between them count as one.", "The highest power factor is sought among the dopings of 10¹⁷ to 10²¹ per cm³ that give the coefficient the carriers' own sign, and leave the Fermi level within 0.5 eV of the gap. At 600 and 900 K it is still rising at one of those limits."]}, "run_times": {"this_property": ["r²SCAN+SOC single point with band energies (4 atoms, 338 k-points, bands at 80 k-points): 16 s on 4 vCPUs (AMD EPYC).", "r²SCAN+SOC single point with band energies, 2 runs (4 atoms, 338 k-points): 7 s (bands at 128 k-points) and 9 s (bands at 217 k-points) on 16 vCPUs (AMD EPYC).", "BoltzTraP2, band interpolation and Boltzmann transport (4 atoms, 5 bands, 385 irreducible k-points): 7 s on 4 vCPUs (Intel Xeon).", "BoltzTraP2, band interpolation and search for valleys (4 atoms, 5 bands, 385 irreducible k-points): 6 s on 4 vCPUs (Intel Xeon).", "Together these used 6.2 vCPU-minutes."]}}